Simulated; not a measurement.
{"formula": "LuSbI6", "space_group": "C2", "property": "refractive index and optical absorption", "method": {"name": "r²SCAN with spin–orbit coupling, by independent particles, with the shift that would give HSE06's gap without the coupling, and without excitons, local fields or phonons", "program": "dft", "known_error": "In our tests it missed 15 measured gaps of compounds of Tl, Pb or Bi by 0.4 eV on average, mostly too low, and eight refractive indices were 4% too high."}, "notes": ["Each transition is smeared by 0.1 eV, which limits how well an onset is placed.", "Local fields would lower the index and the absorption most for light polarised perpendicular to its layers. In our tests on four layered semiconductors, that index less the one within the layers was 0.2 to 0.6 too high, so a large birefringence may be half the real one, and a small one many times too small or of the wrong sign.", "The onsets share the error of HSE06's gap. In our tests on 31 oxides and halides of Zn, Cd, Ga, In, Ge, Sn or Sb, HSE06's gap was nearly always narrower than the measured one, by 0.55 eV on average.", "The remaining notes are on the crystal's structure and ground state.", "The gap of a halide in r²SCAN+rVV10 is typically 25 to 35% too narrow, by our tests.", "With spin–orbit coupling a gap in r²SCAN+rVV10 is usually too narrow, so it needn't be nearer the real one than the gap without."], "values": {"refractive_index_at_long_wavelengths": 2.43, "electronic_permittivity": 5.91, "refractive_index_at_589_nm": 2.7, "refractive_index_at_589_nm_by_polarisation": {"perpendicular to the ab plane": 2.61, "along b": 2.74, "along a": 2.74}, "birefringence_at_long_wavelengths": 0.079, "birefringence_at_589_nm": 0.131, "abbe_number": 5.5, "onset_of_direct_absorption_at_1_per_μm_eV": 2.83, "onset_above_band_gap_eV": 0.07, "onset_of_direct_absorption_at_10_per_μm_eV": 2.93, "direct_absorption_at_589_nm_per_μm": 0, "efficiency_of_an_ideal_solar_cell_0.5_μm_thick_by_direct_absorption_percent": 6.5}, "structure": {"cell": {"a": 7.424, "b": 12.857, "c": 7.347, "beta": 109.47}, "sites": [["Lu", "2a", 0, 0, 0], ["Sb", "2a", 0, 0.3333, 0], ["I", "4c", 0.24, 0.1635, 0.253], ["I", "4c", 0.2441, 0.9977, 0.7514], ["I", "4c", 0.2482, 0.8385, 0.2492]], "relaxed_in": "r²SCAN+rVV10", "starting_structure": "a guess, made by putting other elements into another crystal's structure, and relaxing or resizing it with learned potentials"}, "ground_state": {"method": "r²SCAN+rVV10", "program": "dft", "energy_above_hull_meV_per_atom": 3, "magnetic_order": "none"}, "notes_on_the_results": {"notes": ["Every transition is moved up by 0.40 eV, which without the coupling would make the least direct gap 3.12 eV, as in HSE06. The coupling narrows r²SCAN's least direct gap by 0.30 eV, to 2.42 eV, which the shift makes 2.83 eV. It narrows r²SCAN's band gap by 0.27 eV, and the same change turns the 3.02 eV in HSE06 into 2.75 eV.", "The polarisations' onsets lie close together: their spread, from where one reaches 1 per μm to where all do, is 0.01 eV.", "Up to 10 eV, the mean ε₂, smoothed by 0.1 eV, has peaks of 8.7 at 3.6 eV, 8.2 at 4.6 eV and 5.9 at 8.0 eV.", "Sunlight (AM1.5G) offers 3.5 mA/cm² above the band gap of 2.75 eV, of which a film 500 nm thick on a mirror, with no reflection at its front, absorbs 2.9 by direct transitions. With only the radiative loss of a perfect absorber with that gap, a film's efficiency would be 6.5%.", "Without the coupling, by the same functional and shift, absorption would reach 1 per μm at 3.12 eV, which is 0.10 eV above its band gap of 3.02 eV; the index at 589 nm would be 2.64; the Abbe number would be 7.0; a film's efficiency would be 3.1%."]}, "run_times": {"this_property": ["r²SCAN single point, 2 runs (8 atoms): 14 s (3×3×3 k-mesh) and 40 s (5×5×5 k-mesh) on 4 vCPUs (Intel Xeon).", "r²SCAN single point with band energies, 3 runs (8 atoms, 3×3×3 k-mesh): from 26 s (bands at 27 k-points) to 51 s (bands at 78 k-points) on 4 vCPUs (Intel Xeon), summing to 1.8 min.", "HSE06 single point with band energies (8 atoms, 3×3×3 k-mesh, bands at 9 k-points): 40 s on 16 vCPUs (Intel Xeon).", "r²SCAN+SOC single point with band energies (8 atoms, 3×3×3 k-mesh, with a search for the band edges over many further k-points): 21 s on 16 vCPUs (Intel Xeon).", "r²SCAN+SOC single point with independent-particle optics (8 atoms, 36 k-points, 972-point k-mesh for the optics, 264 bands): 17 min on 16 vCPUs (Intel Xeon).", "r²SCAN single point with independent-particle optics (8 atoms, 36 k-points, 972-point k-mesh for the optics, 132 bands): 2.2 min on 16 vCPUs (Intel Xeon).", "r²SCAN single point with independent-particle optics (8 atoms, 60 k-points, 30-point k-mesh for the optics, 132 bands, k·p interpolation between the k-points): 2.3 min on 4 vCPUs (Intel Xeon).", "Together these used 5.8 vCPU-hours."]}}